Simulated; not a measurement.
{"formula": "KMoO(P2O7)", "space_group": "P2_1/c", "property": "electric field gradients and quadrupole couplings", "method": {"name": "r²SCAN+U (U = 2.7 eV on Mo)", "program": "dft", "known_error": "In our tests on 74 crystals, none a known magnet or with a U, 83 quadrupole couplings lay typically 10% from the measured ones, but small ones can be far off, and in four salts with nearly degenerate d orbitals Fe's Mössbauer splittings were mostly 1.6 to 3 times too large."}, "notes": ["The gradients are for atoms at rest. Vzz is the tensor's principal value of largest size. A coupling is the size of eQVzz/h, for the isotope's tabulated quadrupole moment Q (Stone, IAEA, INDC(NDS)-0833, 2021). A site's number counts its element's sites in the structure's order.", "The gradients are those of the magnetic state, whose order, uneven filling of the orbitals or slight distortion can give a site a gradient or an asymmetry that the structure's symmetry forbids. Where it makes a site's atoms differ, the largest is given. An NQR line leaves out the hyperfine field of that order, which would split it.", "The remaining notes are on the crystal's structure and ground state.", "The gap in r²SCAN+U may be too narrow, but a U on Mo or W can also open a gap in a crystal that is really a metal.", "r²SCAN+U can choose the wrong magnetic order, or give one to a crystal that really has none.", "A U can give moments to a compound with one d electron that really has none, as it does the metal SrVO₃, and VO₂, whose ions really pair."], "caution": "Some of these results are doubtful; see the notes after them.", "structure": {"cell": {"a": 5.087, "b": 11.756, "c": 12.546, "beta": 112.85}, "sites": [["K", "4e", 0.1743, 0.1325, 0.449], ["Mo", "4e", 0.4064, 0.1191, 0.1669], ["P", "4e", 0.1118, 0.0638, 0.865], ["P", "4e", 0.1168, 0.6936, 0.8516], ["O", "4e", 0.0418, 0.2116, 0.1147], ["O", "4e", 0.0693, 0.1749, 0.7854], ["O", "4e", 0.1451, 0.5868, 0.9179], ["O", "4e", 0.1864, 0.5289, 0.6457], ["O", "4e", 0.2417, 0.5283, 0.3155], ["O", "4e", 0.2989, 0.1052, 0.9833], ["O", "4e", 0.407, 0.7369, 0.8571], ["O", "4e", 0.4904, 0.133, 0.3094]], "relaxed_in": "r²SCAN+U (U = 2.7 eV on Mo)", "starting_structure": "a measured one from the Crystallography Open Database"}, "values": {"sites": {"K": {"Vzz_1e21_V_per_m2": 2.07, "asymmetry": 0.43, "Vzz_axis": "at 80° to its shortest bond (to O)", "isotope": "39K", "quadrupole_coupling_size_MHz": 3.02, "highest_NQR_line_MHz": 1.56}, "Mo": {"Vzz_1e21_V_per_m2": 3.23, "asymmetry": 0.72, "isotope": "95Mo", "quadrupole_coupling_size_MHz": 1.72, "highest_NQR_line_MHz": 0.476}, "P1": {"Vzz_1e21_V_per_m2": 4.48, "asymmetry": 0.44}, "P2": {"Vzz_1e21_V_per_m2": 5.65, "asymmetry": 0.94}, "O1": {"Vzz_1e21_V_per_m2": 10.8, "asymmetry": 0.28, "isotope": "17O", "quadrupole_coupling_size_MHz": 6.7, "highest_NQR_line_MHz": 1.98}, "O2": {"Vzz_1e21_V_per_m2": 13.0, "asymmetry": 0.47, "isotope": "17O", "quadrupole_coupling_size_MHz": 8.06, "highest_NQR_line_MHz": 2.33}, "O3": {"Vzz_1e21_V_per_m2": 7.5, "asymmetry": 0.08, "isotope": "17O", "quadrupole_coupling_size_MHz": 4.64, "highest_NQR_line_MHz": 1.39}, "O4": {"Vzz_1e21_V_per_m2": 10.2, "asymmetry": 0.18, "isotope": "17O", "quadrupole_coupling_size_MHz": 6.29, "highest_NQR_line_MHz": 1.87}, "O5": {"Vzz_1e21_V_per_m2": 10.8, "asymmetry": 0.26, "isotope": "17O", "quadrupole_coupling_size_MHz": 6.66, "highest_NQR_line_MHz": 1.97}, "O6": {"Vzz_1e21_V_per_m2": 9.49, "asymmetry": 0.03, "isotope": "17O", "quadrupole_coupling_size_MHz": 5.87, "highest_NQR_line_MHz": 1.76}, "O7": {"Vzz_1e21_V_per_m2": 10.3, "asymmetry": 0.15, "isotope": "17O", "quadrupole_coupling_size_MHz": 6.35, "highest_NQR_line_MHz": 1.9}, "O8": {"Vzz_1e21_V_per_m2": -4.56, "asymmetry": 0.17, "isotope": "17O", "quadrupole_coupling_size_MHz": 2.82, "highest_NQR_line_MHz": 0.842}}}, "ground_state": {"method": "r²SCAN+U", "program": "dft", "energy_above_hull_meV_per_atom": 0, "magnetic_order": "antiferromagnetic"}, "notes_on_the_results": {"notes": ["Where the asymmetry is near 1, Vzz's sign and axis say little.", "The remaining notes are on the crystal's structure and ground state.", "The electrons with a U may settle in several states, and this is the lowest that a search found in this cell."]}, "run_times": {"this_property": ["r²SCAN+U single point with electric field gradients (96 atoms, 36 k-points, spin-polarised): 4.8 min on 16 vCPUs (AMD EPYC)."]}}